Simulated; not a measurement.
{"formula": "Zr2TiAuC", "space_group": "P4/mmm", "property": "electric field gradients and quadrupole couplings", "method": {"name": "r²SCAN", "program": "dft", "known_error": "These runs use's own PAW data, which differ from the ground state's."}, "notes": ["The gradients are for atoms at rest. Vzz is the tensor's principal value of largest size. A coupling is the size of eQVzz/h, for the isotope's tabulated quadrupole moment Q (Stone, IAEA, INDC(NDS)-0833, 2021).", "Spin–orbit coupling is left out, which can move the gradients at and beside Au. In our tests it moved some heavy elements' by next to nothing, and Bi's in Bi₂Se₃ by over half."], "caution": "Some of these results are doubtful; see the notes after them.", "structure": {"cell": {"a": 4.5, "c": 4.202}, "sites": [["Zr", "2e", 0, 0.5, 0.5], ["Ti", "1a", 0, 0, 0], ["Au", "1c", 0.5, 0.5, 0], ["C", "1b", 0, 0, 0.5]], "relaxed_in": "r²SCAN", "starting_structure": "a calculated one from the Alexandria database"}, "values": {"sites": {"Zr": {"Vzz_1e21_V_per_m2": -20.4, "asymmetry": 0.02, "isotope": "91Zr", "quadrupole_coupling_size_MHz": 86.8, "highest_NQR_line_MHz": 26.0}, "Ti": {"Vzz_1e21_V_per_m2": -14.2, "asymmetry": 0.0, "isotope": "49Ti", "quadrupole_coupling_size_MHz": 84.7, "highest_NQR_line_MHz": 18.2}, "Au": {"Vzz_1e21_V_per_m2": -5.34, "asymmetry": 0.0, "Vzz_axis": "along c", "isotope": "197Au", "quadrupole_coupling_size_MHz": 70.7, "highest_NQR_line_MHz": 35.3}, "C": {"Vzz_1e21_V_per_m2": -0.25, "asymmetry": 0.0}}}, "ground_state": {"method": "r²SCAN", "program": "dft", "energy_above_hull_meV_per_atom": 76, "magnetic_order": "none"}, "notes_on_the_results": {"notes": ["By Löwdin's projections in the DFT code, Au's d orbitals hold 9.50 electrons, and dxy + dx²−y² − (dxz + dyz)/2 − dz² is +0.02, with z along the axis of Vzz. These counts move charge from anions to cations, so they compare only between sites with like neighbours, and to about 0.03 electron. A positive imbalance makes Vzz more positive, but uneven p orbitals, which aren't counted, often outweigh it.", "The gradient at Au is less sure than the known error says. Those of linear gold(I) were 11 to 38% too small, and those of square-planar gold(III) up to 1.9 mm/s off, most of all where the measured one is near zero.", "At Zr, Ti and C, a coarser mesh of k-points may change the gradient by up to a quarter, or by 0.04 × 10²¹ V/m² where it is small."]}, "run_times": {"this_property": ["r²SCAN single point with electric field gradients (5 atoms, 4,394 k-points): 47 s on 4 vCPUs (Intel Xeon).", "r²SCAN single point with electric field gradients on a coarser k-mesh as a check (5 atoms, 2,178 k-points): 15 s on 4 vCPUs (Intel Xeon).", "r²SCAN single point (5 atoms, 1,008 k-points): 11 s on 4 vCPUs (AMD EPYC).", "Together these used 4.9 vCPU-minutes."]}}